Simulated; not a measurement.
{"formula": "Ag3PS4", "space_group": "Pmn2_1", "property": "a calculation that gave no result", "of": {"calculation": "a search for hops corrected by DFT", "settings": {"ion": "Ag", "by": "interstitial", "directions": 1}}, "method": {"name": "a search for hops corrected by DFT, for the crystal as relaxed in r²SCAN", "program": "UPET 0.3.1, and the DFT code"}, "notes": ["The remaining notes are on the crystal's structure and ground state.", "r²SCAN puts Cu's and Ag's filled d levels too high, so such a compound's gap is typically 0.6 to 1.1 eV too narrow, and can close."], "structure": {"cell": {"a": 7.64, "b": 6.902, "c": 6.518}, "sites": [["Ag", "2a", 0, 0.1469, 0], ["Ag", "4b", 0.2245, 0.3006, 0.4476], ["P", "2a", 0, 0.806, 0.4711], ["S", "2a", 0, 0.0776, 0.6022], ["S", "2a", 0, 0.8084, 0.157], ["S", "4b", 0.2202, 0.6577, 0.5694]], "relaxed_in": "r²SCAN", "starting_structure": "a measured one from the Crystallography Open Database"}, "ground_state": {"method": "r²SCAN", "program": "dft", "energy_above_hull_meV_per_atom": 0, "magnetic_order": "none"}, "notes_on_the_results": {"notes": ["No barrier is given for interstitial Ag, since one candidate hop's saddle wasn't reached or wasn't sought, and the learned potential's rough energy halfway along it leaves open that this hop gives a lower path. The search ran in the learned potential PET-MAD, in a supercell of 64 atoms that repeats every 12.2 Å, with the crystal's lattice held. The interstitial is made by adding Ag⁺, against a uniform background charge. As the potential relaxes it, without DFT, the interstitial can rest in several forms. Form A is at (0.00, 0.45, 0.81), with 5 S at 2.75 to 3.04 Å, 1 more S at 3.31 Å and 1 P at 3.37 Å. Form B, which is 0.12 eV higher, is a pair of Ag atoms 2.64 Å apart that share one Ag1 site. Form C, which is 0.17 eV higher, is at (0.33, 0.63, 0.23), with 4 S at 2.52 to 2.79 Å and 2 P at 3.36 to 3.66 Å. Form D, which is 0.18 eV higher, is at (0.20, 0.13, 0.78), with 3 S at 2.39 to 2.62 Å and 1 P at 2.90 Å. In r²SCAN, with the potential's correction for the cell's size, form A is the lowest, and form B is 0.11 eV higher. Energies are counted from the interstitial's lowest form, and the potential's values, with the same correction for the cell's size, are in brackets. Those, and the lengths of the hops, come from structures that the potential relaxed and DFT didn't. The interstitial's hops calculated in r²SCAN are one from form C to form D, in which 2 atoms move together, by 3.19 and 2.77 Å, with its saddle at 0.15 eV (0.22); one from form B to form D, of 1.23 Å along ⟨211⟩, at 0.17 eV (0.18); one from form B to form B, in which 3 atoms move together, by 2.84, 1.52 and 1.23 Å, at 0.22 eV (0.23); one from form B to form D, in which 2 atoms move together, by 2.34 and 1.52 Å, at 0.22 eV (0.24); one from form C to form D, of 1.76 Å, at 0.27 eV (0.24). The potential's own energies, on structures that it relaxed and DFT didn't, give 0.23 eV. Taken as they stand, DFT's give a path along ⟨101⟩ at 0.22 eV, which includes −0.06 eV for the cell's size, from structures that the potential relaxed and DFT didn't. That figure fails a check, so it may be far off, and doesn't count as a value. In the supercell the potential has 0.28 eV for the saddle that limits its own easiest path, and on the same structures, with no atom moved, a second potential, PET-OMat, has 0.21 eV."]}, "run_times": {"this_calculation": ["The learned potential PET-MAD, relaxations and nudged elastic bands for an interstitial's hops (65 atoms, at least 21 paths, minima and saddles relaxed again with 257 atoms): 31 min on 16 vCPUs (AMD EPYC).", "The learned potential PET-MAD, finite-difference Hessian to precondition DFT's steps, 7 runs (65 atoms): 37 to 53 s each on 4 vCPUs, summing to 5.6 min.", "r²SCAN single point, 19 runs (65 atoms, 1 k-point, charged cell): 23 to 78 s each on 4 vCPUs (Intel Xeon), summing to 11 min.", "Together these used 9.4 vCPU-hours."]}}